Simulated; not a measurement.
{"material": "amorphous HfSiO₄ on monolayer MoS₂", "family": "amorphous insulators on monolayer channels", "design": {"channel": "MoS2", "host": "Hf", "guest": "Si", "share": 0.5, "nitrogen": 0}, "what": "one periodic stack of amorphous HfSiO₄ and monolayer MoS₂, with two interfaces", "formula": "Hf20Mo12H8O84S24Si20", "method": "A stack is periodic, with one perfect trigonal prismatic sheet of 12 formula units between the two faces of a film of the insulator. The film was melted and quenched alone by the learned potential PET-MAD, with every mass set to 25 u, and four hydrogens on each face, which extra anions balance (two H₂O in an oxide). Restraints kept it within 21 Å, the anions apart, and each hydrogen on an anion near its face. That potential, with D3's dispersion, laid the sheet on the film and set the stack's height. Then r²SCAN+rVV10 relaxed its atoms for up to about eight steps at Γ, and r²SCAN at one other k-point lined up the sheet and the film's middle by the potentials at their atoms. The insulator's edges are medians over 6 cells of the glass alone, which PET-MAD quenched and r²SCAN relaxed. They are from PBE0 with 1/ε∞ of exact exchange, in one snapshot of PET-MAD's zero-point and 300 K vibrations. The sheet is cut from the 2H crystal, as r²SCAN+rVV10 relaxes that. Its edges are the free sheet's in HSE06, each moved as spin–orbit coupling moves r²SCAN's. The code is our DFT code, but for the crystal, the spin–orbit shifts and the glass's ε∞, which are VASP's.", "check_against_measurements": {"summary": "This method failed its check, against 20 barriers for holes by photoemission on MoS₂ and WS₂ of one or more layers. A change of insulator was 1.31 eV off (root mean square), where 0.5 was allowed and predicting no change gives 1.28. The values were 1.0 eV off, and the worst, one each of TiO₂ and ZnO, 2.5 eV. Three changes of channel on silica were 0.95 eV off, against 0.57. Six conduction edges by internal photoemission were from 0.4 eV too low to 1.4 eV too high. These figures are from before hydrogen was tethered to the anions in the melt. The channel's gap, which the barrier for electrons subtracts, is unchecked, as are the density, the permittivity and the bonds.", "properties": {}}, "caveats": ["The barriers rest on the dipoles of the film's faces, which the potential and the assumed amount of hydrogen set, and the standard errors leave that out. The potential feels no long-range field, and nothing keeps a film unpolarised. So a stack's barriers are for the film's middle, between faces whose own can differ by 2 eV. An insulator that is grown on a sheet may meet it quite differently, and its screening of the sheet's gap isn't included.", "A stack has a gap if r²SCAN gives it over 0.3 eV at its one k-point. The others are averaged in, and the mean is unsound if they are the majority.", "By our own rule, a cell is partly crystallised if its cations' strongest Bragg peak is over half a perfect crystal's. Glassy ones have 0.15 to 0.4 of it, and some lie between.", "The hybrid's gaps of these glasses can miss those of real films by about 2 eV either way. Silica's is 9.9 eV against a measured 8.9 (Afanas'ev and Stesmans, 2000).", "The quick quench leaves defects in some films, such as molecules of water, or silicon with under four anions."], "against_photoemission": "This very pair wasn't compared. In the check's SiO₂ on monolayer MoS₂, the insulator's conduction edge over the channel's valence edge is 1.41 eV above one group's measured value. In the check's SiO₂ on multilayer MoS₂, the insulator's conduction edge over the channel's valence edge is 0.97 eV above one group's measured value. In the check's Hf₀.₆₄Al₀.₃₆O₁.₈₂ on multilayer MoS₂, the barrier for holes is 0.34 eV below one group's measured value. In the check's HfO₂ on multilayer MoS₂, the barrier for holes is 0.19 eV above the median of 2 series of measurements (whose values span 0.2 eV). This design may miss by another amount.", "this_stack": {"electron_barrier_ev": 1.568, "hole_barrier_ev": 3.904, "r2scan_gap_at_one_k_point_ev": 2.125}, "mean_of_all_stacks": {"electron_barrier_ev": 2.387, "hole_barrier_ev": 3.086, "percent_with_a_gap": 100.0}, "partly_crystallised": false, "strongest_bragg_peak_of_the_cations": 0.172, "closest_pair_across_without_hydrogen": {"atoms": "S–O", "angstrom": 2.83}, "hydrogens_on_no_anion": 0, "oxygens_with_two_or_more_hydrogens": 1, "silicons_with_under_four_anions": 0, "quench_ps": 14.1, "structure_from_learned_potential": {"lattice_angstrom": [[11.0, 0.0, 0.0], [-5.5, 9.526, 0.0], [0.0, 0.0, 26.611]], "sites_fractional": [["Mo", 0.1754, 0.6779, 0.0552], ["S", 0.8436, 0.3455, 0.9974], ["S", 0.8429, 0.3449, 0.1141], ["Mo", 0.343, 0.0132, 0.0543], ["S", 0.0087, 0.6782, 0.9975], ["S", 0.0099, 0.6782, 0.1143], ["Mo", 0.1766, 0.1782, 0.0554], ["S", 0.8451, 0.8464, 0.9984], ["S", 0.8432, 0.8451, 0.1145], ["Mo", 0.343, 0.5108, 0.0559], ["S", 0.0095, 0.1785, 0.9975], ["S", 0.0108, 0.1792, 0.1143], ["Mo", 0.5095, 0.8447, 0.0552], ["S", 0.176, 0.5107, 0.9973], ["S", 0.1764, 0.5122, 0.114], ["Mo", 0.5102, 0.3453, 0.0552], ["S", 0.1748, 0.0115, 0.9967], ["S", 0.1779, 0.0128, 0.1138], ["Mo", 0.6766, 0.6778, 0.0558], ["S", 0.3432, 0.3449, 0.9971], ["S", 0.3435, 0.3441, 0.1139], ["Mo", 0.8434, 0.0123, 0.0562], ["S", 0.5089, 0.6772, 0.9975], ["S", 0.5104, 0.6788, 0.1138], ["Mo", 0.6768, 0.1787, 0.0554], ["S", 0.3427, 0.8445, 0.9964], ["S", 0.3422, 0.8474, 0.1121], ["Mo", 0.8427, 0.5115, 0.0558], ["S", 0.5116, 0.1799, 0.9965], ["S", 0.5097, 0.1789, 0.1132], ["Mo", 0.0106, 0.8452, 0.0561], ["S", 0.6771, 0.512, 0.9972], ["S", 0.6757, 0.5113, 0.1142], ["Mo", 0.0094, 0.3448, 0.0558], ["S", 0.6772, 0.0118, 0.9973], ["S", 0.675, 0.0114, 0.1141], ["O", 0.2072, 0.9069, 0.3621], ["O", 0.3933, 0.0644, 0.6549], ["O", 0.2008, 0.3598, 0.7828], ["O", 0.7519, 0.2748, 0.5002], ["Si", 0.2749, 0.2482, 0.3384], ["Hf", 0.5242, 0.5313, 0.2729], ["O", 0.2161, 0.8396, 0.7041], ["O", 0.699, 0.2595, 0.2917], ["Hf", 0.1012, 0.1817, 0.7466], ["O", 0.2671, 0.6855, 0.43], ["Hf", 0.8657, 0.8876, 0.4601], ["O", 0.6586, 0.8773, 0.5954], ["Hf", 0.9269, 0.2539, 0.4871], ["Si", 0.0325, 0.9651, 0.658], ["Si", 0.3267, 0.6049, 0.2368], ["O", 0.0972, 0.9573, 0.2778], ["Si", 0.1046, 0.6752, 0.7144], ["O", 0.9379, 0.333, 0.7181], ["Si", 0.37, 0.4407, 0.7803], ["O", 0.925, 0.5073, 0.2841], ["O", 0.387, 0.9913, 0.2219], ["O", 0.0594, 0.6537, 0.772], ["Si", 0.7446, 0.6152, 0.3647], ["O", 0.1657, 0.5726, 0.6958], ["O", 0.4092, 0.6585, 0.2928], ["Si", 0.0975, 0.595, 0.2875], ["O", 0.5235, 0.3849, 0.6572], ["O", 0.1097, 0.3261, 0.5242], ["O", 0.688, 0.9298, 0.7069], ["O", 0.3555, 0.6413, 0.5345], ["Hf", 0.5553, 0.226, 0.6267], ["O", 0.6892, 0.2717, 0.6845], ["O", 0.0213, 0.391, 0.6194], ["Si", 0.3654, 0.3511, 0.4401], ["O", 0.4489, 0.5737, 0.8161], ["O", 0.8815, 0.7229, 0.3351], ["O", 0.3316, 0.4156, 0.3272], ["Si", 0.5112, 0.5173, 0.6771], ["O", 0.2494, 0.2426, 0.5889], ["O", 0.6224, 0.1098, 0.5878], ["O", 0.8156, 0.4144, 0.8551], ["Hf", 0.2116, 0.5377, 0.4833], ["O", 0.6021, 0.6185, 0.3488], ["O", 0.6559, 0.7291, 0.2591], ["Si", 0.9457, 0.7991, 0.5728], ["O", 0.1781, 0.1003, 0.795], ["O", 0.6509, 0.9986, 0.2857], ["O", 0.7832, 0.434, 0.7528], ["O", 0.66, 0.4648, 0.2626], ["O", 0.4786, 0.798, 0.371], ["O", 0.9676, 0.6262, 0.678], ["O", 0.7661, 0.6623, 0.8017], ["O", 0.4689, 0.2194, 0.5537], ["O", 0.8647, 0.0661, 0.4497], ["Hf", 0.6436, 0.721, 0.8298], ["Hf", 0.531, 0.6659, 0.5602], ["Si", 0.7798, 0.2891, 0.7355], ["O", 0.9915, 0.7195, 0.8744], ["O", 0.3095, 0.4649, 0.4327], ["O", 0.0124, 0.4812, 0.4999], ["Si", 0.3442, 0.1589, 0.7993], ["Si", 0.0685, 0.4105, 0.6785], ["Hf", 0.2819, 0.977, 0.2845], ["O", 0.3116, 0.2621, 0.4911], ["Hf", 0.7687, 0.5028, 0.6798], ["O", 0.1485, 0.5618, 0.3414], ["O", 0.0179, 0.321, 0.4208], ["O", 0.3801, 0.7395, 0.2011], ["Hf", 0.0221, 0.921, 0.3456], ["Hf", 0.3258, 0.5877, 0.3652], ["O", 0.4348, 0.0287, 0.4507], ["O", 0.4255, 0.3289, 0.7897], ["O", 0.1019, 0.1549, 0.3456], ["O", 0.9409, 0.892, 0.5263], ["O", 0.7932, 0.7301, 0.6013], ["O", 0.3411, 0.1889, 0.2991], ["O", 0.9087, 0.081, 0.7646], ["O", 0.1838, 0.7592, 0.277], ["O", 0.651, 0.7063, 0.4953], ["O", 0.7514, 0.4231, 0.6081], ["O", 0.9849, 0.6832, 0.5555], ["Si", 0.2931, 0.0073, 0.7027], ["O", 0.3899, 0.1217, 0.8522], ["Hf", 0.7313, 0.8149, 0.6611], ["O", 0.4688, 0.0341, 0.3369], ["O", 0.8285, 0.9374, 0.3547], ["O", 0.6779, 0.7333, 0.901], ["O", 0.5337, 0.4502, 0.4428], ["Hf", 0.8959, 0.5931, 0.8182], ["Si", 0.7569, 0.4275, 0.2974], ["O", 0.3298, 0.2443, 0.3953], ["Si", 0.6627, 0.5759, 0.4706], ["Hf", 0.9228, 0.1551, 0.3747], ["O", 0.7297, 0.4618, 0.3558], ["O", 0.4037, 0.488, 0.7211], ["Si", 0.6976, 0.0219, 0.5668], ["Hf", 0.8636, 0.4842, 0.5442], ["O", 0.7358, 0.141, 0.3697], ["Si", 0.6345, 0.1093, 0.3212], ["O", 0.0731, 0.8996, 0.6114], ["O", 0.3806, 0.0856, 0.7523], ["O", 0.5143, 0.6318, 0.6372], ["O", 0.1563, 0.52, 0.2471], ["Hf", 0.3594, 0.8921, 0.3959], ["Si", 0.3719, 0.2987, 0.548], ["Hf", 0.5557, 0.1216, 0.5076], ["O", 0.7728, 0.6692, 0.4248], ["O", 0.6745, 0.6194, 0.6978], ["O", 0.6151, 0.9771, 0.5132], ["Si", 0.7396, 0.0108, 0.7606], ["O", 0.9109, 0.8563, 0.6944], ["O", 0.9561, 0.2584, 0.3004], ["O", 0.4771, 0.467, 0.5519], ["O", 0.0258, 0.9362, 0.4225], ["O", 0.3852, 0.5027, 0.219], ["O", 0.1719, 0.0599, 0.6937], ["O", 0.6659, 0.9, 0.8051], ["O", 0.8648, 0.1311, 0.5579], ["Hf", 0.0656, 0.2395, 0.597], ["O", 0.1345, 0.3047, 0.6781], ["Hf", 0.638, 0.8303, 0.3161], ["O", 0.7108, 0.144, 0.7658], ["O", 0.7349, 0.5162, 0.5058], ["O", 0.961, 0.052, 0.6354], ["H", 0.3767, 0.8232, 0.2116], ["H", 0.8886, 0.2835, 0.2874], ["H", 0.4633, 0.0699, 0.2054], ["H", 0.0448, 0.3188, 0.2835], ["H", 0.0758, 0.8076, 0.879], ["H", 0.489, 0.168, 0.8591], ["H", 0.8367, 0.4036, 0.8893], ["H", 0.7552, 0.735, 0.9184]]}, "structure_after_r2scan": {"lattice_angstrom": [[11.0, 0.0, 0.0], [-5.5, 9.526, 0.0], [0.0, 0.0, 26.611]], "sites_fractional": [["Mo", 0.2007, 0.6997, 0.0551], ["S", 0.8675, 0.3671, 0.9964], ["S", 0.867, 0.366, 0.1139], ["Mo", 0.3671, 0.0339, 0.054], ["S", 0.0341, 0.6998, 0.997], ["S", 0.0346, 0.6996, 0.1143], ["Mo", 0.2004, 0.1996, 0.0549], ["S", 0.8687, 0.8671, 0.9974], ["S", 0.8674, 0.8665, 0.1142], ["Mo", 0.3673, 0.5329, 0.0556], ["S", 0.0335, 0.1998, 0.9965], ["S", 0.0344, 0.2001, 0.114], ["Mo", 0.5339, 0.8664, 0.055], ["S", 0.201, 0.5329, 0.9966], ["S", 0.2002, 0.5327, 0.1138], ["Mo", 0.5342, 0.3668, 0.0548], ["S", 0.1993, 0.0327, 0.996], ["S", 0.2019, 0.0339, 0.1137], ["Mo", 0.7003, 0.6996, 0.0553], ["S", 0.3673, 0.3669, 0.9963], ["S", 0.3674, 0.3652, 0.1136], ["Mo", 0.8673, 0.0336, 0.0554], ["S", 0.5325, 0.6988, 0.9971], ["S", 0.5345, 0.7002, 0.114], ["Mo", 0.7008, 0.1996, 0.0549], ["S", 0.3671, 0.8659, 0.9958], ["S", 0.3673, 0.8689, 0.1121], ["Mo", 0.8673, 0.5333, 0.0554], ["S", 0.535, 0.2008, 0.9958], ["S", 0.5336, 0.1994, 0.1133], ["Mo", 0.0348, 0.8666, 0.0556], ["S", 0.7013, 0.5338, 0.9964], ["S", 0.7001, 0.5329, 0.114], ["Mo", 0.0339, 0.3664, 0.0551], ["S", 0.701, 0.0328, 0.9964], ["S", 0.7001, 0.033, 0.114], ["O", 0.2009, 0.9033, 0.362], ["O", 0.3862, 0.0602, 0.6552], ["O", 0.1946, 0.355, 0.783], ["O", 0.7426, 0.2692, 0.5002], ["Si", 0.2679, 0.2434, 0.3388], ["Hf", 0.5177, 0.5258, 0.2731], ["O", 0.2071, 0.8332, 0.7028], ["O", 0.6929, 0.2546, 0.2918], ["Hf", 0.0972, 0.178, 0.7462], ["O", 0.2599, 0.6788, 0.4297], ["Hf", 0.8566, 0.8808, 0.4589], ["O", 0.649, 0.8695, 0.5949], ["Hf", 0.9181, 0.2479, 0.4871], ["Si", 0.0253, 0.9599, 0.6576], ["Si", 0.3224, 0.6031, 0.2368], ["O", 0.091, 0.9531, 0.2781], ["Si", 0.0965, 0.6685, 0.7132], ["O", 0.9309, 0.3289, 0.7173], ["Si", 0.3642, 0.4343, 0.7814], ["O", 0.9195, 0.5023, 0.2844], ["O", 0.3875, 0.994, 0.2233], ["O", 0.0522, 0.6448, 0.7708], ["Si", 0.7376, 0.6088, 0.3649], ["O", 0.1592, 0.5679, 0.6942], ["O", 0.4036, 0.6542, 0.2935], ["Si", 0.0921, 0.5906, 0.2876], ["O", 0.5159, 0.3786, 0.6578], ["O", 0.1009, 0.3179, 0.5238], ["O", 0.6823, 0.9262, 0.7057], ["O", 0.3452, 0.6318, 0.5339], ["Hf", 0.549, 0.22, 0.6268], ["O", 0.6816, 0.264, 0.6846], ["O", 0.0119, 0.385, 0.6186], ["Si", 0.3586, 0.3448, 0.4406], ["O", 0.4464, 0.5643, 0.8182], ["O", 0.874, 0.7181, 0.3355], ["O", 0.3235, 0.4102, 0.3276], ["Si", 0.5037, 0.5114, 0.6775], ["O", 0.2417, 0.2373, 0.5893], ["O", 0.6118, 0.1006, 0.5876], ["O", 0.8146, 0.4034, 0.8521], ["Hf", 0.2019, 0.5298, 0.4823], ["O", 0.5947, 0.6118, 0.3495], ["O", 0.6503, 0.7236, 0.2605], ["Si", 0.9379, 0.7936, 0.5722], ["O", 0.1683, 0.0925, 0.7946], ["O", 0.6471, 0.9942, 0.2867], ["O", 0.7752, 0.4278, 0.7524], ["O", 0.6547, 0.4607, 0.2636], ["O", 0.4734, 0.7934, 0.3716], ["O", 0.959, 0.6197, 0.6771], ["O", 0.7604, 0.6538, 0.8019], ["O", 0.4615, 0.2143, 0.5543], ["O", 0.8603, 0.0624, 0.4497], ["Hf", 0.6411, 0.7147, 0.8309], ["Hf", 0.5208, 0.6591, 0.56], ["Si", 0.7726, 0.2827, 0.7356], ["O", 0.9887, 0.7119, 0.873], ["O", 0.303, 0.4582, 0.4331], ["O", 0.0043, 0.4737, 0.5012], ["Si", 0.3338, 0.1493, 0.7998], ["Si", 0.0611, 0.4053, 0.6777], ["Hf", 0.2758, 0.9725, 0.2842], ["O", 0.303, 0.2547, 0.4915], ["Hf", 0.7605, 0.4963, 0.6804], ["O", 0.1428, 0.5571, 0.3416], ["O", 0.0124, 0.3179, 0.4213], ["O", 0.3794, 0.7396, 0.2023], ["Hf", 0.0162, 0.9158, 0.3458], ["Hf", 0.3197, 0.5828, 0.3655], ["O", 0.4282, 0.0209, 0.4508], ["O", 0.4156, 0.3187, 0.7889], ["O", 0.0952, 0.1498, 0.3467], ["O", 0.931, 0.8841, 0.5254], ["O", 0.7862, 0.7253, 0.601], ["O", 0.3345, 0.1838, 0.2998], ["O", 0.9041, 0.0773, 0.7623], ["O", 0.1786, 0.7553, 0.2778], ["O", 0.641, 0.6989, 0.4954], ["O", 0.7432, 0.4163, 0.6085], ["O", 0.9784, 0.6775, 0.5559], ["Si", 0.2848, 0.0009, 0.7027], ["O", 0.3772, 0.1123, 0.8529], ["Hf", 0.7235, 0.8085, 0.6607], ["O", 0.4629, 0.028, 0.3371], ["O", 0.8219, 0.9326, 0.3566], ["O", 0.6841, 0.736, 0.9009], ["O", 0.527, 0.4422, 0.4438], ["Hf", 0.8925, 0.5867, 0.8185], ["Si", 0.7518, 0.4226, 0.2978], ["O", 0.3235, 0.2389, 0.3954], ["Si", 0.6557, 0.5699, 0.4713], ["Hf", 0.9162, 0.151, 0.3752], ["O", 0.7251, 0.4565, 0.3564], ["O", 0.3988, 0.4844, 0.7223], ["Si", 0.6885, 0.0144, 0.5664], ["Hf", 0.8573, 0.4788, 0.5452], ["O", 0.73, 0.1384, 0.3701], ["Si", 0.6289, 0.105, 0.3213], ["O", 0.0656, 0.8955, 0.6107], ["O", 0.3702, 0.075, 0.753], ["O", 0.5048, 0.6237, 0.637], ["O", 0.1522, 0.5179, 0.247], ["Hf", 0.3523, 0.8864, 0.3956], ["Si", 0.3644, 0.2926, 0.5483], ["Hf", 0.5477, 0.116, 0.5076], ["O", 0.7649, 0.6623, 0.4251], ["O", 0.6673, 0.6142, 0.6977], ["O", 0.6086, 0.9719, 0.5123], ["Si", 0.7348, 0.0049, 0.7599], ["O", 0.9033, 0.85, 0.6936], ["O", 0.95, 0.2518, 0.3003], ["O", 0.4695, 0.4609, 0.5517], ["O", 0.0181, 0.9279, 0.4231], ["O", 0.3801, 0.5, 0.2196], ["O", 0.1647, 0.0547, 0.6935], ["O", 0.6641, 0.8918, 0.8038], ["O", 0.8557, 0.1249, 0.5581], ["Hf", 0.0575, 0.2339, 0.5963], ["O", 0.1285, 0.3011, 0.6773], ["Hf", 0.6317, 0.8252, 0.3169], ["O", 0.7049, 0.1375, 0.7659], ["O", 0.7298, 0.513, 0.5068], ["O", 0.9543, 0.0477, 0.6354], ["H", 0.374, 0.8232, 0.2113], ["H", 0.883, 0.2752, 0.2856], ["H", 0.45, 0.0665, 0.2007], ["H", 0.0382, 0.3065, 0.2824], ["H", 0.0677, 0.7752, 0.8928], ["H", 0.4743, 0.1589, 0.8627], ["H", 0.8344, 0.388, 0.8859], ["H", 0.7653, 0.7564, 0.9207]]}, "definitions": "The barrier for holes is the channel's valence edge less the insulator's, and that for electrons is the insulator's conduction edge less the channel's. By our own rule, the glass's valence edge passes over one filled level for every 20 anions, which in oxides usually puts it 0.2 to 0.7 eV under the highest, and with nitrogen can put it further. Its conduction edge passes over up to as many empty levels that are spread over fewer than ten atoms.", "run_times": ["r²SCAN and HSE06 on the channel in our DFT code, 2 runs (3 to 12 atoms): 8 to 30 s each on 16 vCPUs (AMD EPYC, Intel Xeon).", "melt, quench and vibrations of the glass with PET-MAD, 6 runs (108 atoms): 848 to 2,033 s each on 4 vCPUs (AMD EPYC, Intel Xeon).", "r²SCAN relaxation of the glass in our DFT code, 6 runs (108 atoms): 125 to 521 s each on 16 vCPUs (AMD EPYC, Intel Xeon).", "levels of the glass in our DFT code, once with HSE06 and twice with dielectric-dependent PBE0, 6 runs (108 atoms): 339 to 556 s each on 16 vCPUs (AMD EPYC).", "melt and quench of the film with PET-MAD, 16 runs (132 atoms): 2,265 to 6,632 s each on 4 vCPUs (AMD EPYC).", "relaxation of the sheet on the film with PET-MAD and D3, 16 runs (168 atoms): 445 to 713 s each on 4 vCPUs (AMD EPYC).", "r²SCAN+rVV10 relaxation of the stack in our DFT code, 16 runs (168 atoms): 83 to 135 s each on 16 vCPUs (AMD EPYC, Intel Xeon)."]}